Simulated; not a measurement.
{"formula": "AgGaS2", "space_group": "I-42d", "property": "the electronic and static permittivities, Born charges and optical vibrations at Γ", "method": {"name": "the dielectric response, starting from the crystal as relaxed in revPBE", "program": "our DFT code", "run_in": "revPBE", "as_run": ["Our DFT code calculated the response to a field and the vibrations at Γ by perturbation theory in revPBE, for the relaxed crystal. The k-mesh may be coarse for the vibrations. It wasn't refined further, since a small error in their forces would change the static permittivity by under 4%."], "by_quantity": ["birefringence: revPBE, of the electrons alone, at long wavelengths; in size", "refractive index: revPBE, of the electrons alone, at long wavelengths"], "in_general": "Perturbation theory gives the electronic permittivity and, except in most magnets, the Born charges. Where it can't take the ground state's functional, another stands in. Harmonic vibrations give the ions' part. Against measurements, r²SCAN's electronic permittivity was typically 5% off (HSE06's 2%), at worst 31% high or 66% low, and the top frequency 3%. Across 120 crystals, r²SCAN's static permittivity was typically 4% off below 20, and 21% above. Our DFT code gives the electrons' response and force constants. A repeat uses VASP. Our own scripts take slopes where runs give only forces or Berry phases, impose symmetry and sum rules, find the modes, and apply Gonze and Lee's formulas.", "caveats": ["In our tests r²SCAN's ε∞ was 7% above measurement in GaAs, but 29% in Cu₂O, whose band edge has d states."]}, "notes": ["Our DFT code calculated the response to a field and the vibrations at Γ by perturbation theory in revPBE, for the relaxed crystal. The k-mesh may be coarse for the vibrations. It wasn't refined further, since a small error in their forces would change the static permittivity by under 4%."], "caution": "Some of these results are doubtful; see the notes after them.", "structure": {"cell": {"a": 5.844, "c": 10.689}, "sites": [["Ag", "4a", 0, 0, 0], ["Ga", "4b", 0, 0, 0.5], ["S", "8d", 0.2888, 0.25, 0.125]], "relaxed_in": "revPBE", "starting_structure": "a measured one from the Crystallography Open Database"}, "values": {"electronic_permittivity": 7.03, "static_permittivity": 10.7, "refractive_index": 2.652, "birefringence": 0.037, "lowest_optical_vibration_at_Γ_in_cm⁻¹": 37, "highest_vibration_at_Γ_without_the_longitudinal_shift_in_cm⁻¹": 324, "highest_vibration_at_Γ_with_the_longitudinal_shift_in_cm⁻¹": 357}, "notes_on_the_results": {"notes": ["Electronic permittivity ε∞, with the ions held: 7.10 in the plane of a and b and 6.91 along c, with a mean of 7.03. Well below the gap and above the vibrations, the mean gives a refractive index of 2.652, and the birefringence is 0.037, with the lower index for a field along c. In revPBE, whose gaps are usually too narrow, the least direct gap is only 0.96 eV, so the index and the figures that follow from it may be too large. In our tests r²SCAN's ε∞ was 7% above measurement in GaAs, but 29% in Cu₂O, whose band edge has d states.", "Born charges in e, as means over directions: Ag +1.18, Ga +2.80, S −1.99 (principal values −2.91, −1.74 and −1.32).", "Static permittivity, with the ions free and the cell held: 10.7 in the plane of a and b and 10.7 along c, with a mean of 10.7. Of the 3.65 that the ions add to the mean, 1.13 comes from the vibration at 287 cm⁻¹ (kinetic energy 58% S and 42% Ga), 0.82 from that at 189 cm⁻¹ (80% S and 15% Ga) and 0.43 from that at 323 cm⁻¹ (82% S and 18% Ga). The lowest vibration that adds 0.1 or more is at 86 cm⁻¹ (47% Ag, 40% Ga and 14% S), and adds 0.28. The polar vibrations' mean frequency, weighted by what each adds and taken over inverse squares, is 181 cm⁻¹. That leaves out those under 58 cm⁻¹, which together add only 0.08.", "Optical vibrations at Γ, without the longitudinal shift, in cm⁻¹: 37* (×2), 52, 58*, 86* (×2), 145* (×2), 179, 189*, 197* (×2), 222, 262, 287* (×2), 298, 323, 323*, 324* (×2). Those marked * are infrared-active. The lowest one's kinetic energy is 84% Ag and 11% S, and the highest one's 84% S and 16% Ga. With the field that a long polar wave brings, the highest frequency in any direction is 357 cm⁻¹, and that vibration's kinetic energy is 77% S and 23% Ga."], "on_the_method": {"caveats": ["In revPBE, whose gaps are usually too narrow, the least direct gap is only 0.96 eV, so the index and the figures that follow from it may be too large."]}}, "run_times": {"this_calculation": ["Our DFT code, revPBE DFPT Γ-point phonons, permittivity and Born charges with their ground state (8 atoms, 147 k-points, 864-point non-uniform k-mesh for the field's response in a reduced basis): 4.7 min on 16 vCPUs (Intel Xeon)."]}}